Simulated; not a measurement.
{"formula": "Tl2Y2UTe6", "space_group": "C2/m", "property": "magnetic ground state among collinear orders", "method": {"name": "r²SCAN+rVV10", "program": "dft", "known_error": "On compounds of Ce, Yb and the actinides in our tests, it told rightly whether a magnet has a net moment or is an antiferromagnet in 29 of 41, and gave moments to 30 of 43 that have no magnetic order. Its competing phases and elements may have used any of our builds. Put on one zero, their energies agreed within 0.13 meV per atom in nine of ten, but about one magnetic run in fifty ended in another state."}, "notes": ["The moments are spins alone, and a site's is that within a sphere whose radius is about 0.4 of its atom's shortest bond.", "A label such as Te1 counts that element's sites, in the structure's order.", "The values with spin–orbit coupling rest on a further run, with no atom moved and the spins started along c. All the others leave it out. A small change in an actinide's spin doesn't show that the coupling matters little.", "A partly filled 5f shell has several states in r²SCAN, and a calculation can end in one that is up to 0.1 eV per atom above the lowest, with another gap and another ranking of the magnetic orders.", "The moments on uranium are the spins alone, without the orbital moment, which opposes the spin and is usually as large or larger. The real moments on uranium, and their order, may be quite different, or they may vanish.", "With moments on an open 5f shell, the gap in r²SCAN+rVV10 was typically one to two thirds of HSE06's in our tests, both without spin–orbit coupling, which may narrow them.", "With spin–orbit coupling a gap in r²SCAN+rVV10 is usually too narrow, so it needn't be nearer the real one than the gap without."], "caution": "Some of these results are doubtful; see the notes after them.", "values": {"magnetic_order": "antiferromagnetic", "kind_of_order_is_decided_in_this_method": true, "net_moment_μB_per_formula_unit": 0.0, "site_moments_μB": {"U": [2.18, -2.18], "Te1": [0.04, -0.04], "Te2": [0.03, -0.03]}, "with_spin_orbit": {"sizes_of_spin_moments_μB": {"U": 2.04}}, "without_it_on_the_same_k_points": {"sizes_of_spin_moments_μB": {"U": 2.18}}, "list_of_orders_from_another_structure_or_filling": [{"order": "the ground state's order (spins opposed in all of the U–U pairs at 7.56 Å, half at 7.58 Å and none at 8.51 Å)", "energy_meV_per_magnetic_atom": -44}, {"order": "spins opposed in none of the U–U pairs at 7.56 Å, none at 7.58 Å and all at 8.51 Å", "energy_meV_per_magnetic_atom": -17.2}, {"order": "spins opposed in none of the U–U pairs at 7.56 Å, all at 7.58 Å and all at 8.51 Å", "energy_meV_per_magnetic_atom": -2.9}, {"order": "parallel spins", "energy_meV_per_magnetic_atom": 0}]}, "structure": {"cell": {"a": 7.58, "b": 13.216, "c": 8.473, "beta": 107.76}, "sites": [["Tl", "4g", 0, 0.1661, 0], ["Y", "4h", 0, 0.3315, 0.5], ["U", "2c", 0, 0, 0.5], ["Te", "4i", 0.2606, 0, 0.284], ["Te", "8j", 0.2402, 0.1649, 0.7175]], "relaxed_in": "r²SCAN+rVV10", "starting_structure": "a calculated one from the Alexandria database"}, "ground_state": {"method": "r²SCAN+rVV10", "program": "dft", "energy_above_hull_meV_per_atom": 40}, "notes_on_the_results": {"notes": ["By their coarse meshes of k-points, the list's energies can be several meV off.", "Spins are opposed in all of the U–U pairs at 7.58 Å and in half at 7.62 Å. The spins form alternating (110) layers, 6.3 Å apart. With its spins parallel, the net moment is 2.00 μB per formula unit, which counts the spin outside the spheres too.", "This is the lowest state found from seven collinear starts. The list's distances and energies, per U, are from rougher runs with fewer k-points, on the structure to which parallel spins first relaxed. With the two compared states relaxed and with the full k-points, this state lies 2.3 meV per U below parallel spins. The list leaves out further states, from +12.3 up.", "Parallel spins gain 51 meV per U by a distortion that changes the crystal's symmetry, to which an opposed order led, and the comparison allows for that. Much of that gain may come from another filling of the f orbitals, and not from the atoms' moves.", "In its magnetic order, a distortion strains the crystal by up to 0.4%, which is averaged out in the structure that is given.", "The list is from before parallel spins gained 51 meV per U, so its differences hold much of that gain, and aren't couplings of the spins.", "The ground state's band edges weren't searched for again with spin–orbit coupling, so its gap with that may be too wide."]}}